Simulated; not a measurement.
{"formula": "CuAl2O4", "space_group": "Fd-3m", "property": "relaxed structure and ground state", "method": {"name": "vdW-DF3-opt2", "program": "VASP 6.6.1", "in_general": "The crystal is relaxed with density functional theory in VASP, a plane-wave PAW code, using vdW-DF3-opt2, a nonlocal van der Waals functional, with spin. DFT starts from a learned potential's guess (PET-MAD or PET-OMat) where that lies near the starting structure, and from the starting structure too where the guess goes far. A few collinear magnetic orders are tried wherever a moment survives, and the relaxation keeps the starting symmetry unless such an order lowers it. All this is at 0 K, for perfectly ordered crystals, without zero-point energy, spin–orbit coupling or a Hubbard U. VASP gives the energies, forces and stresses, and our own optimiser moves the atoms and the cell, with the stress corrected for the finite cutoff.", "caveats": ["The ground state's runs didn't search the filling of the open d or f shell, so a state of lower energy, perhaps with a gap, may have been missed.", "It is calculated as a normal spinel, with all the Cu on the tetrahedral sites. Real samples are partly inverted."]}, "values": {"volume_Å3_per_atom": 9.54, "density_g_per_cm3": 4.51, "formation_energy_eV_per_atom": -2.462, "band_gap_eV": 0.0, "magnetic_order": "ferromagnetic", "net_spin_moment_μB_per_formula_unit": 1.0, "largest_atomic_spin_moment_μB": 0.61}, "structure": {"origin_choice": 2, "cell": {"a": 8.113}, "sites": [["Cu", "8a", 0.125, 0.125, 0.125], ["Al", "16d", 0.5, 0.5, 0.5], ["O", "32e", 0.2645, 0.2645, 0.2645]], "relaxed_in": "vdW-DF3-opt2", "starting_structure": "a calculated one from the Materials Project", "before_relaxation": {"space_group": "Fd-3m", "origin_choice": 2, "cell": {"a": 8.062}, "sites": [["Cu", "8a", 0.125, 0.125, 0.125], ["Al", "16d", 0.5, 0.5, 0.5], ["O", "32e", 0.2645, 0.2645, 0.2645]]}}, "notes_on_the_results": {"notes": ["Relaxed CuAl₂O₄: space group Fd-3m, 14 atoms in the primitive cell, 9.54 Å³ per atom, 4.51 g/cm³", "Neighbours: Cu has 4 O at 1.96 Å [CuO₄ tetrahedron]. Al has 6 O at 1.92 Å [AlO₆ octahedron, angles 83 to 97°]. O has 3 Al at 1.92 Å and 1 Cu at 1.96 Å. The shortest Al–Al distance is 2.87 Å, Cu–Al 3.36 Å and Cu–Cu 3.51 Å.", "Formation energy: −2.462 eV per atom, from fcc Cu (space group Fm-3m), fcc Al (space group Fm-3m) and O₂ molecules.", "Magnetism: ferromagnetic, with a net moment of 1.00 μB per formula unit (μ₀M = 0.175 T). The moments within atomic spheres, whose radii are about 0.4 of each atom's shortest bond and so grow with it, are Cu 0.61, O 0.08 μB.", "This is the lowest state found from 15 collinear starts. On the structure relaxed from parallel spins, rougher runs with fewer k-points give the states these energies in meV per Cu, by the share of Cu–Cu pairs that are opposed: parallel, 0; all at 3.51 Å and all at 6.73 Å, +16.7; 1/4 at 3.51 Å and 7/12 at 6.73 Å, +28; 1/4 at 3.51 Å and 3/4 at 6.73 Å, +32. With the full k-points, and relaxed only where that promised a gain, the best other state lies 19.8 meV per Cu higher. The list leaves out further states, from +40 up.", "Band gap (vdW-DF3-opt2): none, so it is a metal. The density of states at the Fermi level, averaged over about 0.1 eV, is 0.72 per eV per atom. Its spin polarisation is 100%, in favour of the minority spin. It is a half-metal: the majority spin has a gap of 3.65 eV, with the Fermi level 0.19 eV above the gap's lower edge."]}, "run_times": {"this_calculation": ["VASP, vdW-DF3-opt2 single point, 16 runs (14 atoms): from 37 s (128 k-points, spin-polarised, light settings) to 2.7 min (7×7×7 k-mesh, spin-polarised) on 16 vCPUs, summing to 17 min.", "VASP, vdW-DF3-opt2 single point, 4 runs (spin-polarised, light settings): from 64 s (28 atoms, 64 k-points) to 7.6 min (56 atoms, 32 k-points) on 32 vCPUs, summing to 13 min.", "The learned potential PET-OMat, finite-difference Hessian to precondition DFT's relaxation (14 atoms): 11 s on 4 vCPUs (AMD EPYC).", "VASP, vdW-DF3-opt2 relaxation (14 atoms, 6×6×6 k-mesh, spin-polarised, 3 steps): 4.0 min on 16 vCPUs (AMD EPYC).", "VASP, vdW-DF3-opt2 single point with band energies (14 atoms, 7×7×7 k-mesh, bands at 56 k-points, spin-polarised): 3.2 min on 16 vCPUs (AMD EPYC).", "Together these used 13 vCPU-hours."]}}